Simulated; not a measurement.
{"formula": "Am2TiVO6", "space_group": "C2/m", "property": "altermagnetism and spin splitting", "method": {"name": "r²SCAN+U (U = 1.4 eV on Ti and 1 eV on V)", "program": "dft", "known_error": "Its classing of a given order agreed with a second analysis for all 137 antiferromagnets in our tests, so it is as sure as the calculated order and structure."}, "notes": ["These values belong to the calculated collinear order, which may well not be the real one, and another order would have others.", "In the calculated order, spins are opposed in all of the Am–V pairs at 3.34 Å and in none at 3.36 Å. The real crystal's pattern can be another.", "The values leave out spin–orbit coupling.", "The remaining notes are on the crystal's structure and ground state.", "Nearly all the compounds of Am from which the hull is built are copies of like elements' compounds, so a missing competing phase is likelier than usual.", "A partly filled 5f shell has several states in r²SCAN, and a calculation can end in one that is up to 0.1 eV per atom above the lowest, with another gap and another ranking of the magnetic orders. In our tests against measurement, r²SCAN bound trivalent americium too weakly, by about 0.8 eV for each Am atom, and tetravalent by 0.4. So it can make americium divalent where it really isn't.", "The moments on americium are the spins alone, without the orbital moment. In trivalent americium, the usual kind, the orbital moment cancels the spin, so americium may really have no moment.", "r²SCAN puts the filled 5f levels of americium too high and the empty ones too low, which can close a gap.", "r²SCAN+U can choose the wrong magnetic order, or give one to a crystal that really has none.", "With a U, an order of the d orbitals can distort a crystal far more than it really does."], "caution": "The crystal's structure or ground state is in some doubt; see the notes after the results.", "values": {"is_altermagnet": false, "largest_spin_moment_within_a_sphere_μB": 5.77}, "structure": {"cell": {"a": 9.512, "b": 5.516, "c": 5.585, "beta": 125.88}, "sites": [["Am", "4i", 0.2488, 0, 0.7626], ["Ti", "2a", 0, 0, 0], ["V", "2d", 0, 0.5, 0.5], ["O", "4i", 0.2482, 0, 0.3298], ["O", "8j", 0.0455, 0.2467, 0.7997]], "relaxed_in": "r²SCAN+U (U = 1.4 eV on Ti and 1 eV on V)", "starting_structure": "a guess, made by putting other elements into another crystal's structure, with its cell estimated from like compounds, by learned potentials and a fit to DFT's volumes"}, "ground_state": {"method": "r²SCAN+U", "program": "dft", "energy_above_hull_meV_per_atom": 0, "magnetic_order": "antiferromagnetic", "kind_of_order_is_decided_in_this_method": false}, "notes_on_the_results": {"notes": ["It isn't an altermagnet, since a translation takes one spin's atoms to the other's, which makes the two spins' bands the same at every k-point. None of the orders that were searched is one.", "The remaining notes are on the crystal's structure and ground state.", "The crystal's relaxation began in space group I4/m with 10 atoms in the primitive cell, and didn't keep that symmetry.", "The magnetic order is undecided, since the lowest states are too close to rank with confidence.", "The crystal comes out as a metal with its U, which suits insulators: a U favours moments, and an order of charges or orbitals that would open a gap can be missed.", "Spin–orbit coupling takes the ground state's density of states at the Fermi level from 0.61 to 0.90 per eV per atom. So large a change may come from a sharp peak, and is then unreliable."]}}